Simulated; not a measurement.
{"material": "amorphous SiO₂/largely crystalline HfO₂ with an oxide layer of 75% Tl and 25% Al", "family": "dipole layers between amorphous silica and largely crystalline hafnia", "design": {"dopant": "Al", "codopant": "Tl", "share": 75}, "added_cations_1e14_per_cm2": {"Al": 1.81, "Tl": 5.44}, "method": "Learned potentials made this structure. NEP89 quenched the two films, and PET-MAD relaxed them, and then, with every mass set to 25 u, melted the middle of the stack at 5000 K, held it at 3200 K for 4.5 ps, cooled it to 1400 K in 9 ps and then to 100 K, and relaxed it. r²SCAN at 500 eV (PAW, Γ point, dipole correction) then relaxed it for up to 12 steps, towards 0.12 eV/Å. Atoms tagged 0 stayed where the potentials put them, and those tagged 2 moved as one body. The undoped stacks' and crystalline oxides' values were calculated beforehand in the DFT code, with the same PAW files. A threshold shift is the vacuum step of a blank, which is the same stack with a layer of HfO₂, less this stack's.", "check_against_measurements": "This method missed its check: for six elements, differences between mean shifts were 0.32 V off, where 0.25 was allowed and predicting no change gives 0.44. That supports a large change's direction, and not its size. The other quantities are unchecked. Measured with Al alone, in other stacks: +40 mV for each 10¹⁴/cm² (Suarez-Segovia et al., IEEE Electron Device Letters), and +0.12 V for 0.56 nm of its oxide (Zheng et al., IEEE Transactions on Electron Devices, 2022). No measured shift was compared for Tl.", "limits": "There is no silicon channel, gate metal or fixed charge, and the layer was put at the interface by hand. The potentials have no explicit long-range electrostatics. PET-MAD's energies favour large dipoles more than r²SCAN's do, so it probably exaggerates differences between layers. The slab's free faces can set its gap. The melt's height is fixed by an assumed volume for each oxide, which the added thickness mostly repeats.", "note": "This is one small glass. Its step scatters from glass to glass by 0.6 to 1.2 V, depending on the layer, so only the mean of many is a prediction. A state's shares are as the DFT code divides it among the atoms, and another division would give other shares.", "zero_of_the_shifts": "The blank only adds HfO₂ to HfO₂, which should shift nothing, yet its vacuum step lies 0.26 ± 0.05 V from that of the stack with no layer, for an unknown cause. So the zero of these shifts is unsure by about that much, and those from the blank were mostly more negative than the measured ones.", "threshold_shift_of_all_cells_V": {"mean": -1.077, "standard_error": 0.091, "cells": 123, "mean_from_the_stack_with_no_layer": -0.815}, "r2SCAN": {"vacuum_step_hafnia_less_silica_eV": -0.982, "slab_gap_eV": 3.089, "highest_filled_state_shares": {"O": 0.71, "Si": 0.03, "Hf": 0.0, "Al": 0.0, "Tl": 0.26}, "lowest_empty_state_shares": {"O": 0.33, "Si": 0.02, "Hf": 0.01, "Al": 0.0, "Tl": 0.63}, "threshold_shift_V": -0.914, "largest_force_left_eV_per_angstrom": 0.107, "dopants": {"Al": {"effective_coordination_number": 4.19, "oxygen_bond_angstrom": 1.814, "share_of_its_oxygens_on_Si": 0.5, "share_of_its_oxygens_on_Hf": 0.62}, "Tl": {"effective_coordination_number": 3.45, "oxygen_bond_angstrom": 2.654, "share_of_its_oxygens_on_Si": 0.79, "share_of_its_oxygens_on_Hf": 0.29}}, "Si_O_Si_bridges": 42, "oxygens_on_one_Si": 12, "O_O_bonds": 0}, "structure_from_the_learned_potentials": {"cell_angstrom": [10.5, 10.5, 29.0], "elements": "O O O O Si Si O Si Si Si Si O O Si O O O O Si O O O Si O O O Si Si O Si Si Si Si O O O O Si O O O Si O Si O O O O Si O O O O O O Si Si O Si O O O O O Si O O O O Si O O Hf O O O O O O O O O O O O O O Hf O Hf O Hf O O Hf O O O O O Hf Hf O Hf O O O O O Hf O Hf Hf Hf O Hf O Hf O Hf O O O O O O Hf Hf Hf O Hf O O O Hf Hf Hf O O O O Hf Hf O Al O Tl Tl O Tl O O Tl O Al Tl O Tl", "tags": "11100110101111110100100100100100010101110111101110000011010011101010010111211112112221122211221212112121222222211222121212121112221211212112111211111111111111", "positions_angstrom": [[1.578, 2.641, 9.695], [10.117, 9.365, 12.542], [1.698, 4.418, 13.892], [1.158, 9.436, 7.406], [10.282, 9.322, 8.212], [5.186, 7.294, 13.461], [1.551, 2.463, 15.957], [3.871, 9.848, 6.72], [2.233, 4.055, 12.464], [7.702, 5.45, 6.672], [3.895, 0.15, 9.578], [9.102, 8.269, 14.767], [1.148, 4.605, 11.327], [8.858, 3.456, 16.206], [7.594, 6.346, 16.218], [0.248, 0.021, 14.917], [6.388, 6.367, 6.473], [6.005, 0.601, 12.525], [8.786, 3.986, 9.065], [4.925, 8.612, 6.55], [10.274, 4.611, 9.132], [4.45, 1.598, 9.042], [5.206, 7.167, 7.234], [6.126, 7.635, 18.122], [5.641, 7.363, 8.798], [8.546, 9.056, 5.632], [7.617, 7.764, 15.427], [4.771, 2.083, 7.529], [7.656, 3.997, 5.938], [1.193, 4.23, 9.726], [1.164, 9.407, 5.794], [3.706, 4.853, 8.129], [9.131, 0.048, 6.036], [4.598, 4.983, 9.595], [3.899, 6.18, 7.193], [8.219, 3.713, 10.513], [9.299, 10.493, 7.665], [1.773, 1.668, 10.976], [0.355, 1.095, 11.413], [3.066, 7.0, 10.817], [9.624, 7.906, 7.752], [0.427, 1.238, 16.019], [6.644, 7.461, 14.118], [9.614, 9.661, 14.116], [4.989, 9.851, 10.429], [0.422, 7.996, 5.386], [2.682, 0.403, 10.597], [5.368, 6.428, 12.05], [4.151, 5.878, 10.983], [3.931, 3.467, 7.297], [6.352, 2.299, 7.396], [4.395, 0.877, 6.486], [0.125, 0.099, 5.329], [2.744, 9.601, 5.536], [6.978, 9.016, 11.975], [5.453, 9.625, 11.925], [9.46, 7.758, 6.116], [8.465, 0.418, 11.179], [7.792, 2.586, 6.743], [8.871, 6.288, 5.896], [4.119, 6.847, 14.588], [8.306, 0.128, 13.84], [7.312, 3.01, 16.052], [8.246, 1.367, 5.753], [7.543, 10.5, 12.437], [8.867, 2.793, 7.954], [4.561, 8.773, 12.946], [2.251, 5.004, 8.828], [7.91, 5.144, 8.278], [9.973, 10.288, 11.184], [3.472, 9.816, 8.308], [10.362, 9.461, 9.839], [2.075, 2.432, 18.288], [1.067, 7.609, 18.151], [1.509, 9.372, 23.668], [6.158, 4.222, 18.062], [7.11, 9.086, 16.221], [3.203, 2.362, 20.016], [5.79, 5.897, 19.855], [6.752, 5.874, 23.671], [3.246, 0.72, 18.001], [0.519, 2.292, 19.623], [1.824, 7.622, 21.852], [9.567, 9.377, 23.619], [9.564, 5.881, 23.626], [8.738, 3.958, 17.818], [3.653, 7.006, 17.764], [5.604, 0.624, 23.24], [4.354, 4.131, 21.658], [8.196, 5.877, 22.149], [3.218, 9.252, 19.762], [4.662, 7.573, 19.508], [4.354, 0.624, 21.653], [7.08, 4.126, 21.855], [7.281, 6.012, 18.269], [7.079, 0.625, 21.855], [3.236, 5.858, 20.017], [4.31, 5.884, 23.616], [8.495, 5.735, 19.919], [9.524, 1.975, 16.074], [5.608, 4.126, 23.243], [4.62, 0.62, 19.512], [7.078, 7.626, 21.858], [4.708, 4.174, 19.574], [1.827, 0.624, 21.851], [9.606, 0.625, 21.665], [9.566, 2.375, 23.62], [6.753, 9.376, 23.671], [1.825, 4.128, 21.846], [2.942, 9.373, 22.135], [4.311, 9.376, 23.608], [9.785, 0.627, 19.568], [2.021, 9.432, 18.056], [0.362, 0.624, 23.246], [9.605, 4.128, 21.666], [5.604, 7.625, 23.244], [0.512, 9.544, 19.581], [0.362, 4.124, 23.247], [8.493, 9.427, 20.058], [0.359, 7.622, 23.25], [0.506, 5.82, 19.801], [1.508, 5.87, 23.669], [8.452, 0.64, 18.107], [1.509, 2.377, 23.662], [5.745, 9.424, 19.753], [5.735, 2.365, 19.744], [7.159, 2.345, 18.265], [2.945, 5.875, 22.138], [8.194, 9.376, 22.147], [4.311, 2.376, 23.607], [9.913, 4.113, 19.532], [6.753, 2.375, 23.667], [8.658, 7.734, 18.184], [2.673, 8.878, 16.236], [8.196, 2.375, 22.146], [10.031, 7.689, 19.568], [2.943, 2.377, 22.133], [5.971, 0.669, 17.889], [8.444, 2.456, 19.968], [9.607, 7.622, 21.665], [0.832, 4.117, 17.911], [2.004, 5.779, 18.343], [7.248, 9.387, 18.296], [4.354, 7.624, 21.655], [1.132, 4.317, 15.557], [2.394, 2.444, 12.239], [9.026, 5.168, 12.458], [4.937, 0.16, 15.612], [9.854, 4.418, 15.393], [7.532, 7.163, 9.987], [3.653, 4.67, 12.025], [1.993, 5.778, 16.181], [1.808, 7.48, 12.709], [0.756, 0.588, 17.5], [3.124, 7.188, 16.033], [5.243, 4.23, 15.601], [3.368, 4.022, 18.047], [5.946, 3.052, 11.122]]}, "structure_after_r2SCAN": {"cell_angstrom": [10.5, 10.5, 29.0], "elements": "O O O O Si Si O Si Si Si Si O O Si O O O O Si O O O Si O O O Si Si O Si Si Si Si O O O O Si O O O Si O Si O O O O Si O O O O O O Si Si O Si O O O O O Si O O O O Si O O Hf O O O O O O O O O O O O O O Hf O Hf O Hf O O Hf O O O O O Hf Hf O Hf O O O O O Hf O Hf Hf Hf O Hf O Hf O Hf O O O O O O Hf Hf Hf O Hf O O O Hf Hf Hf O O O O Hf Hf O Al O Tl Tl O Tl O O Tl O Al Tl O Tl", "tags": "11100110101111110100100100100100010101110111101110000011010011101010010111211112112221122211221212112121222222211222121212121112221211212112111211111111111111", "positions_angstrom": [[1.516, 2.585, 9.626], [10.157, 9.213, 12.408], [1.792, 4.195, 13.826], [1.158, 9.436, 7.406], [10.282, 9.322, 8.212], [5.332, 7.125, 13.286], [1.735, 2.11, 15.734], [3.871, 9.848, 6.72], [2.33, 3.984, 12.379], [7.702, 5.45, 6.672], [3.912, 0.144, 9.567], [9.257, 7.95, 14.585], [1.195, 4.534, 11.296], [8.979, 3.141, 15.941], [7.707, 6.006, 15.93], [0.402, -0.302, 14.75], [6.388, 6.367, 6.473], [6.078, 0.5, 12.596], [8.786, 3.986, 9.065], [4.925, 8.612, 6.55], [10.274, 4.615, 9.118], [4.45, 1.598, 9.042], [5.206, 7.167, 7.234], [6.278, 7.294, 17.855], [5.641, 7.363, 8.798], [8.546, 9.056, 5.632], [7.754, 7.453, 15.203], [4.771, 2.083, 7.529], [7.656, 3.997, 5.938], [1.189, 4.191, 9.691], [1.164, 9.407, 5.794], [3.706, 4.853, 8.129], [9.131, 0.048, 6.036], [4.641, 4.93, 9.527], [3.899, 6.18, 7.193], [8.229, 3.704, 10.512], [9.299, 10.493, 7.665], [1.795, 1.622, 10.906], [0.416, 1.063, 11.486], [3.162, 7.012, 10.711], [9.624, 7.906, 7.752], [0.588, 0.925, 15.82], [6.827, 7.216, 13.857], [9.708, 9.39, 13.998], [5.019, 9.89, 10.436], [0.422, 7.996, 5.386], [2.646, 0.325, 10.523], [5.501, 6.34, 11.84], [4.216, 5.862, 10.867], [3.931, 3.467, 7.297], [6.352, 2.299, 7.396], [4.395, 0.877, 6.486], [0.125, 0.099, 5.329], [2.744, 9.601, 5.536], [7.054, 8.973, 11.862], [5.529, 9.57, 11.894], [9.46, 7.758, 6.116], [8.522, 0.452, 11.239], [7.792, 2.586, 6.743], [8.871, 6.288, 5.896], [4.295, 6.612, 14.404], [8.402, -0.124, 13.849], [7.452, 2.667, 15.754], [8.246, 1.367, 5.753], [7.614, 10.408, 12.458], [8.867, 2.793, 7.954], [4.685, 8.624, 12.873], [2.251, 5.004, 8.828], [7.91, 5.144, 8.278], [10.011, 10.283, 11.178], [3.472, 9.816, 8.308], [10.383, 9.497, 9.818], [2.24, 2.112, 18.008], [1.187, 7.294, 17.894], [1.68, 9.032, 23.378], [6.282, 3.882, 17.757], [7.225, 8.762, 15.979], [3.375, 2.037, 19.722], [5.958, 5.554, 19.569], [6.922, 5.534, 23.38], [3.387, 0.395, 17.73], [0.678, 2.007, 19.317], [1.994, 7.282, 21.561], [9.737, 9.037, 23.328], [9.734, 5.542, 23.335], [8.857, 3.658, 17.541], [3.767, 6.796, 17.528], [5.774, 0.285, 22.949], [4.524, 3.792, 21.368], [8.366, 5.538, 21.859], [3.38, 8.939, 19.514], [4.833, 7.251, 19.251], [4.524, 0.285, 21.363], [7.25, 3.787, 21.565], [7.428, 5.67, 17.99], [7.249, 0.286, 21.564], [3.413, 5.527, 19.732], [4.48, 5.544, 23.326], [8.658, 5.415, 19.63], [9.703, 1.689, 15.875], [5.778, 3.786, 22.952], [4.778, 0.294, 19.238], [7.248, 7.286, 21.567], [4.865, 3.841, 19.288], [1.997, 0.285, 21.561], [9.776, 0.286, 21.374], [9.736, 2.036, 23.33], [6.923, 9.036, 23.381], [1.995, 3.788, 21.555], [3.112, 9.034, 21.845], [4.481, 9.037, 23.318], [9.948, 0.305, 19.273], [2.161, 9.098, 17.838], [0.532, 0.284, 22.956], [9.776, 3.788, 21.376], [5.774, 7.285, 22.953], [0.666, 9.212, 19.338], [0.532, 3.785, 22.956], [8.661, 9.082, 19.756], [0.53, 7.283, 22.959], [0.669, 5.467, 19.515], [1.678, 5.531, 23.379], [8.599, 0.302, 17.826], [1.679, 2.038, 23.372], [5.903, 9.098, 19.482], [5.905, 2.034, 19.466], [7.303, 1.998, 17.978], [3.115, 5.536, 21.847], [8.364, 9.036, 21.857], [4.482, 2.037, 23.317], [10.057, 3.792, 19.24], [6.923, 2.036, 23.376], [8.806, 7.39, 17.878], [2.776, 8.622, 15.97], [8.366, 2.036, 21.855], [10.158, 7.358, 19.283], [3.113, 2.037, 21.843], [6.107, 0.338, 17.611], [8.608, 2.124, 19.668], [9.777, 7.283, 21.375], [0.973, 3.828, 17.515], [2.162, 5.488, 18.084], [7.386, 9.06, 18.016], [4.524, 7.284, 21.365], [1.234, 4.04, 15.493], [2.576, 2.401, 12.067], [9.206, 5.16, 12.598], [4.785, -0.107, 15.409], [9.96, 4.12, 15.136], [7.61, 7.178, 9.918], [3.7, 4.702, 11.953], [2.141, 5.545, 15.972], [1.893, 7.41, 12.584], [0.879, 0.264, 17.3], [3.249, 6.94, 15.798], [5.377, 3.932, 15.321], [3.507, 3.712, 17.765], [6.019, 3.025, 11.169]]}, "run_times": ["melt and quench of 2 cells with the learned potential PET-MAD, 64 runs (158 atoms): 2,006 to 5,754 s each on 4 vCPUs (AMD EPYC, Intel Xeon).", "r²SCAN relaxation, 123 runs (158 atoms): 98 to 1,261 s each on 16 vCPUs (AMD EPYC, Intel Xeon).", "HSE06 single point, 4 runs (158 atoms): 378 to 661 s each on 16 vCPUs (AMD EPYC, Intel Xeon)."]}